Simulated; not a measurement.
{"formula": "BaCu2GeSeS3", "space_group": "P1", "property": "piezoelectric response", "method": {"name": "r²SCAN, from the Berry phases and stresses of strained cells, the Born charges and the vibrations at Γ, at 0 K", "program": "dft", "known_error": "In our tests of r²SCAN on three crystals like wurtzite, d₃₃ was 2 to 20% from the measured one, and a soft crystal's coefficients, or those whose electrons' and atoms' parts largely cancel, can be much further off."}, "notes": ["The coefficients are the independent ones of one domain, in Voigt's notation, with x along a and y in the plane of a and b. e is for a held strain, and d for a free crystal. Both change sign in the inverted crystal.", "The remaining notes are on the crystal's structure and ground state.", "r²SCAN puts Cu's and Ag's filled d levels too high, so such a compound's gap is typically 0.6 to 1.1 eV too narrow, and can close."], "caution": "Some of these results are doubtful; see the notes after them.", "structure": {"cell": {"a": 6.283, "b": 6.287, "c": 6.332, "alpha": 60.86, "beta": 80.69, "gamma": 61.14}, "sites": [["Ba", "1a", 0, 0, 0], ["Cu", "1a", 0.3333, 0.4901, 0.6599], ["Cu", "1a", 0.6691, 0.4962, 0.3522], ["Ge", "1a", 0.5043, 0.9819, 0.513], ["Se", "1a", 0.4884, 0.3818, 0.1643], ["S", "1a", 0.1747, 0.9377, 0.5024], ["S", "1a", 0.5076, 0.0394, 0.8345], ["S", "1a", 0.8398, 0.6135, 0.5195]], "relaxed_in": "r²SCAN", "starting_structure": "a calculated one from the Open Quantum Materials Database"}, "values": {"largest_longitudinal_e_C_per_m2": null, "largest_longitudinal_d_pC_per_N": null, "largest_shear_d_pC_per_N": null, "size_of_hydrostatic_d_pC_per_N": null, "largest_longitudinal_g_mV_m_per_N": null, "largest_thickness_coupling_k2_percent": null, "largest_shear_thickness_coupling_k2_percent": null, "largest_clamped_film_e31f_C_per_m2": null, "largest_harvesting_figure_GPa": null, "e_C_per_m2": null, "d_pC_per_N": null}, "ground_state": {"method": "r²SCAN", "program": "dft", "energy_above_hull_meV_per_atom": 49, "magnetic_order": "none"}, "notes_on_the_results": {"notes": ["No reliable coefficients were found. With the atoms free, the lowest eigenvalue of the elastic constants, which counts a shear's constant twice, is −47.2 GPa, and still −16.5 GPa with the vibrations and strains stiffened by their likely error, so in this method the structure is mechanically unstable. The lowest eigenvalue belongs to a strain in the proportions ε₁ = 1, ε₂ = 0.4, ε₃ = −1, ε₄ = −0.1, ε₅ = 0.2, ε₆ = −0.9, with x along a and y in the plane of a and b. What the strained cells gave in r²SCAN follows. Those numbers are for a cell that is held in this shape, and don't count as results. Elastic constants, with the atoms free and no field: C₁₁ = 19.4, C₁₂ = 10.9, C₁₃ = 47.9, C₂₂ = 71.1, C₂₃ = 37.8, C₃₃ = 23.2, C₄₄ = 19.3, C₅₅ = 13.7 and C₆₆ = 17.7 GPa, among others. Piezoelectric stress coefficients, with x along a and y in the plane of a and b: e₁₁ = 1.43, e₁₂ = 0.46, e₁₃ = −0.87, e₁₄ = −0.04, e₁₅ = 0.06, e₁₆ = −0.51, e₂₁ = 1.36, e₂₂ = 0.73, e₂₃ = −1.24, e₂₄ = 0.02, e₂₅ = −0.01, e₂₆ = −0.57, e₃₁ = 0.36, e₃₂ = 0.11, e₃₃ = −0.10, e₃₄ = −0.06, e₃₅ = 0.01 and e₃₆ = −0.17 C/m².", "The lowest vibration at Γ, at 19 cm⁻¹, is too near zero to tell whether the crystal would distort."]}, "run_times": {"this_property": ["r²SCAN DFPT Γ-point phonons, permittivity and Born charges with their ground state (8 atoms, 6×6×6 k-mesh, further k-points of its own for the field's response): 2.3 min on 16 vCPUs (AMD EPYC).", "r²SCAN DFPT Γ-point phonons with their ground state (8 atoms, 960 k-points): 3.4 min on 16 vCPUs (AMD EPYC).", "r²SCAN single point with Berry-phase polarisation, 13 runs (8 atoms, 392 k-points): 16 to 38 s each on 16 vCPUs, summing to 6.5 min.", "Together these used 3.2 vCPU-hours."]}}